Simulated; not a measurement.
{"formula": "BaO", "space_group": "P6_3/mmc", "property": "point defect", "of": {"defect": "interstitial Li"}, "method": {"name": "HSE06 supercell at one k-point, with the atoms held where r²SCAN left them after a search in PBEsol, and corrected for its size", "program": "VASP 6.6.1, with our DFT code for the band gap and the permittivities, and pydefect 0.10.1 for the correction", "known_error": "This sort of defect wasn't checked systematically, but donors' levels deeper than 0.1 eV were 0.3 eV from measured ones on average, and anion vacancies' 0.5 eV."}, "notes": ["Charges from +1 to −1 were calculated, in a supercell of 48 atoms whose images lie 10.1 Å apart. There, at one mean-value k-point, away from Γ, VASP relaxed six defect structures with PBEsol, and then, with r²SCAN, the best at each charge that the defect held. A relaxation stops, often at its first step in the second functional, once it is predicted to gain under 4 meV more in the first or 8 meV in the second, and that gain is counted. One that runs out of steps may have up to 50 meV left. The size correction (after Kumagai and Oba) uses a static permittivity of 16 to 38 by axis.", "Only the nearest neighbours are listed, so longer bonds may be left out.", "The remaining notes are on the crystal's structure and ground state.", "A real form can lie above another if it is made at high pressure or temperature. DFT can also misrank two forms, as r²SCAN puts rutile above anatase, and hcp Co above bcc.", "The gap in r²SCAN is typically 20 to 30% too narrow, by our tests."], "caution": "Some of these results are doubtful; see the notes after them.", "values": {"host_band_gap_eV": 3.81, "stable_charges": [1, 0], "transition_levels": [{"charges": "+1/0", "above_valence_band_eV": 3.79, "below_conduction_band_eV": 0.02, "kind": "shallow donor"}]}, "structure": {"cell": {"a": 3.787, "c": 6.616}, "sites": [["Ba", "2c", "1/3", "2/3", 0.25], ["O", "2a", 0, 0, 0]], "relaxed_in": "r²SCAN", "starting_structure": "a calculated one from the Materials Project"}, "ground_state": {"method": "r²SCAN", "program": "our DFT code", "energy_above_hull_meV_per_atom": 15, "magnetic_order": "none"}, "notes_on_the_results": {"notes": ["VASP then ran HSE06 on four of the defect's structures and on the perfect cell, with the atoms held. Those are the states that were stable in r²SCAN or might become so, and the hybrid hasn't tested any other charge. The valence-band top is the perfect cell's highest level, moved by r²SCAN's step from its k-point to the true top, and the gap of 3.8 eV is HSE06's by our DFT code.", "As the Fermi level rises through the gap, the defect's charge goes from +1 to 0. (+1/0) is shallow: no deeper state of its electron was found, and a hydrogen-like model with a calculated band mass of 0.53 free-electron masses binds it by roughly 0.016 eV. No negative state was found to be stable in the gap (though the crossing (+1/−1) lies only 0.23 eV inside the conduction band).", "Counting from the valence-band top, the study from r²SCAN's energies, in the same gap, has (+1/0) shallow, about 0.016 eV from the conduction-band bottom by a hydrogen-like model.", "At a charge of +1, it has 3 O at 1.92 Å.", "These further numbers aren't settled. Another state at a charge of 0 isn't counted, since some of the charge is in a band. If it is counted, then by HSE06's own states, at +1, 0 and −1, (+1/0) lies 0.04 eV below the conduction-band bottom. The energy of so spread an electron depends on the cell. At its one k-point, the perfect crystal's lowest empty level lies 0.25 eV above the conduction-band bottom, and the electron gains up to 0.13 eV by exchange with itself.", "A shallow level's depth isn't the hybrid's own, since the model takes its mass and permittivity from the study in r²SCAN. HSE06 often makes so wide a gap too narrow, by a few tenths of an eV or, in the widest, by over 2 eV, so levels may lie further from one edge or both than is given, and one just inside the true gap may be missed.", "The remaining notes are on the crystal's structure and ground state.", "The crystal lies 15 meV per atom above another structure of this formula, a measured one (COD 9008599) in space group Fm-3m."]}, "run_times": {"this_property": ["Our DFT code, r²SCAN single point (4 atoms, 144 k-points): 4 s on 4 vCPUs (Intel Xeon).", "Our DFT code, HSE06 single point with band energies (4 atoms, 144 k-points, bands at 1 k-point): 7 s on 16 vCPUs (AMD EPYC).", "Our DFT code, r²SCAN single point with band energies (4 atoms, 320 k-points, bands at 4 k-points): 7 s on 4 vCPUs (Intel Xeon Platinum 8259CL).", "Our DFT code, r²SCAN DFPT Γ-point phonons, permittivity and Born charges with their ground state (4 atoms, 196 k-points, 196-point k-mesh for the density and further k-points of its own for the field's response): 15 s on 4 vCPUs (Intel Xeon 6975P-C).", "pydefect, finite-size charge corrections, 9 runs: 2 s each on 4 vCPUs (AMD EPYC), summing to 18 s.", "Its runs, timed or not, include those on the perfect crystal, and the semilocal search for the defect's structures."]}}